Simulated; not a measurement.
{"formula": "MgVF4", "space_group": "Cmmm", "property": "magnetocrystalline anisotropy and orbital moments", "method": {"name": "r²SCAN with spin–orbit coupling, in the projected form, by second variation", "program": "dft", "known_error": "On insulators with first-row d³ or high-spin d⁵ ions in our tests, it missed the measured anisotropy by up to 0.35 meV per magnetic atom. On eight of those in the DFT code, second variation missed by up to 0.13 meV, which was half of that crystal's measured value, and gave the wrong sign for one with a tiny anisotropy. r²SCAN has no unique form for spins that can tilt. On 60 random magnets with small cells, in the DFT code but with older PAW data and coarser k-meshes, the spin–orbit part in its multicollinear form, which we trust less, differed from the projected form's by a median of 21%, and had the other sign for 6. In the projected form, second variation came within 10% of self-consistent runs for 56 of the 58 of those that had both."}, "notes": ["Spin–orbit coupling is added to the collinear state by second variation. In r²SCAN the spin moments within atomic spheres are V ±2.27 μB. This calculation leaves out the U, so its moments and gap differ from the ground state's. Without spin–orbit coupling, and on a rough k-mesh, the gap is about 2.5 eV.", "The anisotropy is for 0 K, and includes the dipolar energy. We haven't tested the orbital moments against measurements.", "The remaining notes are on the crystal's structure and ground state.", "In our tests on five chlorides and bromides, the gap in r²SCAN with a U was up to 1.5 eV too narrow. We have tested no fluoride, whose gap may be several eV too narrow.", "r²SCAN+U can choose the wrong magnetic order, or give one to a crystal that really has none."], "values": {"anisotropy_constant_MJ_per_m3": 0.031, "anisotropy_energy_meV_per_magnetic_atom": 0.013, "easy_axis": "[1 −0.35 0]", "hard_axis": "c", "direction_is_clear_of_the_known_error": false, "orbital_moments_μB": {"spins along [1 −0.35 0]": {"V": -0.026}, "spins along [0.34 1 0]": {"V": -0.025}}}, "structure": {"cell": {"a": 6.733, "b": 6.71, "c": 3.103}, "sites": [["Mg", "2a", 0, 0, 0], ["V", "2c", 0.5, 0, 0.5], ["F", "4g", 0.2931, 0, 0], ["F", "4j", 0, 0.1896, 0.5]], "relaxed_in": "r²SCAN+U (U = 1 eV on V)", "starting_structure": "a calculated one from the Alexandria database"}, "ground_state": {"method": "r²SCAN+U", "program": "dft", "energy_above_hull_meV_per_atom": 5, "magnetic_order": "antiferromagnetic"}, "notes_on_the_results": {"notes": ["In the calculated order, spins are opposed in all of the V–V pairs at 3.10 Å. The real crystal's pattern can be another.", "The easiest direction comes out as [1 −0.35 0]. Spins along [0.34 1 0] cost 0.0134 meV per magnetic atom more, and along c, the hardest, 0.0540. The barrier between the first two is K = 0.0307 MJ/m³. K is less than semilocal functionals usually miss by in an insulator, so which direction is easier isn't settled. The order has less symmetry than the crystal, and this is for the domain whose spins are reversed by the shortest step along [110] and kept by that along [1 −1 0].", "In meV per magnetic atom, the energy along [0.34 1 0] less that along [1 −0.35 0] is made of +0.0093 from spin–orbit coupling in second variation and +0.0041 from the dipolar fields between the atoms (without a sample's shape). Half the change in each element's spin–orbit energy is Mg −0.0001, V +0.0093, F +0.0001. That splits what two elements cause together equally between them, and would add up to the first part if second order were exact.", "Orbital moments are means over a site's atoms, projected on orthogonalised (Löwdin) atomic orbitals, in second variation, and positive where parallel to the atom's spin.", "The dipolar part is summed over the spin density of the run without spin–orbit coupling. It leaves out each atom's field on itself, taking an atom to be all the points that lie nearest to it. With touching spheres as the atoms, it would be +0.0057 meV per magnetic atom, in place of +0.0041.", "In its projected form, r²SCAN sees the spin density only along the direction that is being tested, so a tilt of the spins away from that direction has no exchange field.", "The finest k-mesh has 512 points, with a smearing of 0.05 eV. The directions are compared by their free energies at that smearing. The PAW data and the cutoff, of 627 eV, are the defaults of the DFT code."]}, "run_times": {"this_property": ["r²SCAN single point (12 atoms, 64 k-points, spin-polarised): 10 s on 4 vCPUs (Intel Xeon).", "NumPy and SciPy, dipolar sum over the spin density: 6 s on 4 vCPUs (Intel Xeon).", "r²SCAN single point with force-theorem magnetic anisotropy, continued from the converged state, 2 runs (12 atoms, 64 k-points, spin-polarised): 37 s and 1.8 min (512-point k-mesh for the non-self-consistent bands) on 4 vCPUs (Intel Xeon).", "Together these used 11 vCPU-minutes."]}}